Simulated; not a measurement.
{"material": "amorphous Si₁O₁.₄₅N₀.₃₆ on 4H-SiC", "family": "amorphous insulators on GaN and silicon carbide", "design": {"channel": "4H-SiC", "host": "Si", "guest": null, "share": 0.3, "nitrogen": 0.2}, "what": "one cell of amorphous Si₁O₁.₄₅N₀.₃₆", "formula": "N16O62Si43", "method": "Quenched from the melt with the learned potential PET-MAD, which also gave the vibrations, and relaxed with its cell in r²SCAN (our DFT code). The gap with vibrations is from one snapshot, so its difference from the gap at rest is noisy. A gap is at Γ. It passes over one filled level for every 20 anions, and up to as many empty ones that are spread over fewer than ten atoms. The optical permittivity is from r²SCAN in VASP.", "check_against_measurements": {"summary": "Barriers for holes were compared with 18 photoemission values from three groups, mostly of simple oxides on GaN. A change of insulator within one group's values was 0.63 eV off, against 1.03 eV for predicting no change, but among the metal oxides alone it was hardly better than predicting no change. Barriers for electrons failed the same check (1.6 eV off, no better than no change), and oxynitrides, the interface's own dipole and the other properties are unchecked.", "properties": {"barrier for holes": {"bar": "missed, with an error in a change of 0.63 eV, where 0.5 was allowed and predicting no change gives 1.03", "least_change_taken_as_resolved": "0.65 eV"}}, "failed": {"barrier for electrons": "an error in a change of 1.63 eV, against a bar of 0.50 and 1.60 for predicting no change"}}, "known_limit": "Against 12 measured cases on GaN and SiC, ten of this method's conduction edges were within about 0.8 eV, as often high as low. MgO's was about 3 eV too low, and that of an oxide of Al and Ti 1.5 eV too high. So a change in the barrier for electrons between insulators was no better than predicting none.", "caveats": ["By our own rule, a cell is partly crystallised if its cations' strongest Bragg peak is over half a perfect crystal's. Glassy ones have 0.15 to 0.4 of it, and some lie between.", "The hybrid's gaps of these glasses can miss those of real films by about 2 eV either way. Silica's is 9.9 eV against a measured 8.9 (Afanas'ev and Stesmans, 2000), and MgO's barriers on GaN are 2.3 eV for holes and 0.1 for electrons, against a measured 1.2 and 2.8 (Supardan and colleagues, 2019)."], "quench_ps": 13.8, "partly_crystallised": false, "density_g_cm3": 2.509, "optical_permittivity_zz": 2.518, "gap_ev": {"r2scan": 5.0, "hse06": 5.999, "dielectric_dependent_pbe0": 8.176, "dielectric_dependent_pbe0_with_vibrations": 7.623}, "cations": {"Si": {"anions_around": 4.07, "median_bond_angstrom": 1.646}}, "largest_force_left_ev_angstrom": 0.05, "structure_from_learned_potential": {"lattice_angstrom": [[11.713, 0.0, 0.0], [0.0, 11.713, 0.0], [0.0, 0.0, 11.713]], "sites_fractional": [["O", 0.8786, 0.7696, 0.9572], ["Si", 0.2517, 0.5687, 0.3819], ["O", 0.516, 0.0047, 0.1089], ["O", 0.8812, 0.5051, 0.8725], ["Si", 0.0308, 0.8615, 0.1791], ["O", 0.2416, 0.3375, 0.0755], ["Si", 0.0536, 0.2855, 0.8484], ["O", 0.0742, 0.7903, 0.0647], ["O", 0.9052, 0.7722, 0.3423], ["Si", 0.9779, 0.5619, 0.7947], ["O", 0.1966, 0.1848, 0.5822], ["O", 0.5676, 0.713, 0.5659], ["N", 0.6843, 0.2704, 0.1904], ["O", 0.1691, 0.6642, 0.4261], ["O", 0.8937, 0.8764, 0.1493], ["O", 0.352, 0.9386, 0.9152], ["O", 0.3837, 0.8466, 0.1719], ["O", 0.0632, 0.9948, 0.1914], ["Si", 0.9006, 0.1755, 0.6668], ["Si", 0.4653, 0.7791, 0.6303], ["O", 0.3297, 0.245, 0.3123], ["O", 0.0045, 0.7504, 0.5081], ["N", 0.7492, 0.2137, 0.4247], ["N", 0.1874, 0.2953, 0.78], ["N", 0.5084, 0.9598, 0.3312], ["Si", 0.9267, 0.4619, 0.9982], ["Si", 0.6137, 0.0154, 0.0089], ["O", 0.5623, 0.9751, 0.8886], ["Si", 0.6452, 0.9122, 0.2952], ["Si", 0.4935, 0.7792, 0.1257], ["O", 0.3523, 0.0683, 0.4503], ["Si", 0.4153, 0.4848, 0.8272], ["O", 0.2408, 0.4709, 0.6127], ["Si", 0.0068, 0.0332, 0.8706], ["Si", 0.0405, 0.1197, 0.2461], ["O", 0.0957, 0.7934, 0.2787], ["N", 0.7001, 0.8502, 0.4118], ["Si", 0.3713, 0.3463, 0.0311], ["O", 0.2848, 0.5911, 0.2469], ["Si", 0.1972, 0.4389, 0.7403], ["O", 0.4957, 0.7785, 0.9877], ["N", 0.6544, 0.5347, 0.1314], ["O", 0.442, 0.8945, 0.5557], ["Si", 0.0212, 0.7148, 0.638], ["O", 0.06, 0.4583, 0.7515], ["Si", 0.8404, 0.814, 0.4551], ["O", 0.7091, 0.0338, 0.2565], ["Si", 0.1948, 0.6725, 0.799], ["O", 0.5951, 0.2839, 0.605], ["Si", 0.9979, 0.7008, 0.9916], ["Si", 0.7482, 0.4138, 0.1731], ["O", 0.0916, 0.9908, 0.5577], ["O", 0.5231, 0.5471, 0.8945], ["O", 0.787, 0.7026, 0.5253], ["N", 0.0662, 0.6548, 0.8713], ["Si", 0.3996, 0.5314, 0.2031], ["Si", 0.473, 0.9998, 0.4682], ["O", 0.9272, 0.6253, 0.6844], ["O", 0.7659, 0.1588, 0.6471], ["O", 0.6145, 0.3677, 0.993], ["N", 0.906, 0.1627, 0.29], ["O", 0.9524, 0.0462, 0.7277], ["O", 0.0062, 0.5749, 0.339], ["Si", 0.3521, 0.3634, 0.3762], ["Si", 0.4712, 0.8726, 0.8852], ["O", 0.4571, 0.2453, 0.0792], ["N", 0.1342, 0.1252, 0.3662], ["O", 0.9697, 0.3576, 0.4088], ["Si", 0.8464, 0.8889, 0.0209], ["O", 0.4876, 0.8166, 0.7615], ["O", 0.4123, 0.3369, 0.4955], ["Si", 0.0382, 0.7055, 0.3728], ["Si", 0.2401, 0.9375, 0.8351], ["Si", 0.6623, 0.718, 0.4671], ["N", 0.6235, 0.7952, 0.1959], ["O", 0.3127, 0.0477, 0.2292], ["O", 0.6496, 0.1461, 0.0005], ["O", 0.9027, 0.9933, 0.9465], ["O", 0.0884, 0.1999, 0.1445], ["O", 0.4397, 0.4373, 0.2958], ["O", 0.3906, 0.3618, 0.8925], ["Si", 0.28, 0.1213, 0.3425], ["Si", 0.956, 0.4526, 0.303], ["O", 0.0569, 0.155, 0.8992], ["Si", 0.2588, 0.1863, 0.7064], ["Si", 0.4254, 0.9733, 0.2117], ["O", 0.3691, 0.5714, 0.4628], ["N", 0.9651, 0.177, 0.5367], ["O", 0.5769, 0.0786, 0.5209], ["Si", 0.7531, 0.1666, 0.2799], ["O", 0.1107, 0.9459, 0.882], ["N", 0.275, 0.5452, 0.8212], ["N", 0.4493, 0.4594, 0.6835], ["O", 0.37, 0.6791, 0.6462], ["N", 0.4236, 0.4748, 0.0759], ["O", 0.827, 0.3934, 0.059], ["O", 0.8733, 0.9266, 0.5364], ["O", 0.2527, 0.0536, 0.7555], ["Si", 0.6696, 0.1823, 0.5446], ["Si", 0.3596, 0.5476, 0.5991], ["Si", 0.6301, 0.6463, 0.2269], ["Si", 0.8983, 0.239, 0.4188], ["N", 0.0371, 0.366, 0.9721], ["O", 0.0025, 0.8376, 0.7025], ["O", 0.2302, 0.4299, 0.3829], ["O", 0.9628, 0.5836, 0.0593], ["N", 0.8178, 0.457, 0.2832], ["O", 0.0452, 0.41, 0.1973], ["O", 0.6341, 0.6281, 0.363], ["Si", 0.5989, 0.2532, 0.0713], ["Si", 0.4646, 0.3247, 0.622], ["O", 0.3901, 0.2263, 0.6883], ["O", 0.1459, 0.6662, 0.6675], ["Si", 0.9793, 0.9446, 0.6208], ["Si", 0.5602, 0.4925, 0.0206], ["Si", 0.1037, 0.3296, 0.1014], ["Si", 0.0992, 0.1221, 0.508], ["O", 0.2471, 0.8008, 0.8029], ["O", 0.4833, 0.6492, 0.1908], ["O", 0.716, 0.927, 0.0293], ["O", 0.9414, 0.2677, 0.7603]]}, "structure_after_r2scan": {"lattice_angstrom": [[11.769, 0.094, 0.002], [0.094, 11.573, 0.108], [0.002, 0.108, 11.778]], "sites_fractional": [["O", 0.8783, 0.7713, 0.9541], ["Si", 0.2518, 0.5742, 0.3824], ["O", 0.5173, 0.006, 0.1097], ["O", 0.8804, 0.5043, 0.8729], ["Si", 0.0287, 0.861, 0.1746], ["O", 0.2426, 0.3405, 0.0765], ["Si", 0.0546, 0.2894, 0.844], ["O", 0.0729, 0.7887, 0.0623], ["O", 0.9036, 0.7749, 0.3434], ["Si", 0.9783, 0.5597, 0.7969], ["O", 0.1965, 0.1824, 0.5815], ["O", 0.5707, 0.7085, 0.5714], ["N", 0.6869, 0.2709, 0.1905], ["O", 0.1671, 0.6683, 0.4276], ["O", 0.8925, 0.8769, 0.1449], ["O", 0.3478, 0.9314, 0.9188], ["O", 0.3872, 0.8484, 0.1735], ["O", 0.0612, 0.9946, 0.188], ["Si", 0.9009, 0.1785, 0.6646], ["Si", 0.4687, 0.7783, 0.6335], ["O", 0.325, 0.2474, 0.3131], ["O", 1.0, 0.748, 0.5079], ["N", 0.7512, 0.2134, 0.4232], ["N", 0.1905, 0.2918, 0.7787], ["N", 0.5103, 0.9612, 0.3312], ["Si", 0.9265, 0.4604, 0.9986], ["Si", 0.6105, 0.0169, 0.0068], ["O", 0.555, 0.9786, 0.8891], ["Si", 0.6467, 0.911, 0.2969], ["Si", 0.4976, 0.7803, 0.1294], ["O", 0.3544, 0.0686, 0.4502], ["Si", 0.4157, 0.4838, 0.8269], ["O", 0.2407, 0.4724, 0.6129], ["Si", 0.0056, 0.0342, 0.8686], ["Si", 0.0422, 0.1184, 0.2469], ["O", 0.0925, 0.792, 0.2753], ["N", 0.6992, 0.8478, 0.4151], ["Si", 0.3721, 0.3492, 0.0344], ["O", 0.2845, 0.5973, 0.2476], ["Si", 0.2005, 0.4368, 0.7403], ["O", 0.4997, 0.7777, 0.992], ["N", 0.6519, 0.5351, 0.1311], ["O", 0.4486, 0.8959, 0.558], ["Si", 0.0194, 0.7125, 0.6375], ["O", 0.0625, 0.4531, 0.7587], ["Si", 0.8398, 0.8123, 0.4579], ["O", 0.7115, 0.0328, 0.2578], ["Si", 0.1929, 0.6706, 0.7986], ["O", 0.5948, 0.2848, 0.6012], ["Si", 0.9969, 0.7007, 0.9899], ["Si", 0.749, 0.4154, 0.1714], ["O", 0.0909, 0.987, 0.561], ["O", 0.5202, 0.5491, 0.8932], ["O", 0.7884, 0.6977, 0.5276], ["N", 0.065, 0.6531, 0.8709], ["Si", 0.3985, 0.5348, 0.2042], ["Si", 0.4767, 0.001, 0.4675], ["O", 0.9293, 0.6195, 0.6835], ["O", 0.7671, 0.1615, 0.6451], ["O", 0.6126, 0.3705, 0.9945], ["N", 0.9076, 0.1609, 0.2908], ["O", 0.9511, 0.0468, 0.7265], ["O", 0.0088, 0.575, 0.338], ["Si", 0.3499, 0.3644, 0.377], ["Si", 0.4702, 0.8709, 0.8874], ["O", 0.4591, 0.248, 0.086], ["N", 0.1347, 0.1208, 0.3672], ["O", 0.9689, 0.3569, 0.4037], ["Si", 0.8447, 0.8906, 0.0174], ["O", 0.4875, 0.814, 0.7651], ["O", 0.4099, 0.3367, 0.4958], ["Si", 0.0358, 0.7067, 0.3723], ["Si", 0.239, 0.9341, 0.8354], ["Si", 0.6635, 0.714, 0.4711], ["N", 0.6261, 0.7939, 0.1997], ["O", 0.3136, 0.0503, 0.2295], ["O", 0.6478, 0.1483, 0.9996], ["O", 0.9008, 0.997, 0.944], ["O", 0.0932, 0.2, 0.1473], ["O", 0.4381, 0.4378, 0.2969], ["O", 0.3931, 0.361, 0.8965], ["Si", 0.2798, 0.1208, 0.3431], ["Si", 0.9559, 0.4553, 0.2989], ["O", 0.056, 0.1558, 0.8952], ["Si", 0.2606, 0.1834, 0.7044], ["Si", 0.4272, 0.9757, 0.2127], ["O", 0.3677, 0.5757, 0.4635], ["N", 0.9655, 0.1755, 0.5355], ["O", 0.5798, 0.0798, 0.518], ["Si", 0.7556, 0.1653, 0.2804], ["O", 0.1089, 0.9435, 0.879], ["N", 0.275, 0.5432, 0.8193], ["N", 0.4474, 0.4572, 0.6839], ["O", 0.3708, 0.6812, 0.6458], ["N", 0.4214, 0.4804, 0.0767], ["O", 0.8268, 0.3917, 0.0584], ["O", 0.8714, 0.9277, 0.5356], ["O", 0.2549, 0.0497, 0.7545], ["Si", 0.6709, 0.1833, 0.5422], ["Si", 0.3586, 0.5495, 0.5993], ["Si", 0.6328, 0.643, 0.2316], ["Si", 0.8988, 0.2384, 0.4169], ["N", 0.0378, 0.3646, 0.9717], ["O", 0.9959, 0.8344, 0.7021], ["O", 0.2295, 0.4346, 0.3843], ["O", 0.9599, 0.5829, 0.058], ["N", 0.8189, 0.4661, 0.2761], ["O", 0.0446, 0.4118, 0.1938], ["O", 0.6347, 0.6247, 0.3678], ["Si", 0.5998, 0.2546, 0.0739], ["Si", 0.4641, 0.323, 0.6209], ["O", 0.3917, 0.2219, 0.6863], ["O", 0.1447, 0.6656, 0.6679], ["Si", 0.9759, 0.9447, 0.6207], ["Si", 0.5577, 0.4967, 0.021], ["Si", 0.1053, 0.3304, 0.1004], ["Si", 0.1002, 0.1196, 0.5087], ["O", 0.2463, 0.7981, 0.801], ["O", 0.4851, 0.6496, 0.1965], ["O", 0.7136, 0.9264, 0.0243], ["O", 0.9427, 0.2709, 0.7551]]}, "run_times": ["r²SCAN and HSE06 on the channel's crystal in our DFT code (8 atoms): 8 s on 16 vCPUs (Intel Xeon).", "melt, quench and vibrations of the glass with PET-MAD, 6 runs (121 atoms): 1,526 to 1,768 s each on 4 vCPUs (Intel Xeon).", "r²SCAN relaxation of the glass in our DFT code, 6 runs (121 atoms): 119 to 493 s each on 16 vCPUs (AMD EPYC, Intel Xeon).", "levels of the glass in our DFT code, once with HSE06 and twice with dielectric-dependent PBE0, 6 runs (121 atoms): 172 to 542 s each on 16 vCPUs (AMD EPYC, Intel Xeon).", "melt and quench of the insulator on the channel with PET-MAD, 10 runs (289 atoms): 867 to 2,066 s each on 16 vCPUs (AMD EPYC, Intel Xeon).", "r²SCAN relaxation of the stack in our DFT code, 10 runs (385 atoms): 132 to 628 s each on 16 vCPUs (AMD EPYC, Intel Xeon)."]}